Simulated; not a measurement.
{"formula": "Ag2Nb(S2)(P2S6)", "space_group": "Pnma", "property": "relaxed structure and ground state", "method": {"name": "r²SCAN-L", "program": "VASP 6.6.1", "in_general": "The crystal is relaxed with density functional theory in VASP, a plane-wave PAW code, using r²SCAN-L, a meta-GGA functional that takes the density's Laplacian in place of the orbitals' kinetic energy, with spin. DFT starts from a learned potential's guess (PET-MAD or PET-OMat) where that lies near the starting structure, and from the starting structure too where the guess goes far. A few collinear magnetic orders are tried wherever a moment survives, and the relaxation keeps the starting symmetry unless such an order lowers it. All this is at 0 K, for perfectly ordered crystals, without zero-point energy, spin–orbit coupling, a Hubbard U or long-range dispersion forces. VASP gives the energies, forces and stresses, and our own optimiser moves the atoms and the cell, with the stress corrected for the finite cutoff. With moments it converges badly in VASP at these settings. In our tests on 16 small magnets a tenth of its runs failed, and only four crystals had a result after four or more hours on 16 CPUs. Four elements that it doesn't take here converged in it to energies that seem too low by over 0.1 eV per atom, and a compound could do the same.", "caveats": ["In our tests this functional took one or more elements, which it isn't run on, to energies that seem too low by over 0.1 eV per atom. A compound could do the same."]}, "values": {"volume_Å3_per_atom": 21.69, "density_g_per_cm3": 3.69, "formation_energy_eV_per_atom": -0.462, "band_gap_eV": 1.75, "least_direct_gap_eV": 1.77, "magnetic_order": "none"}, "structure": {"cell": {"a": 12.396, "b": 26.705, "c": 6.816}, "sites": [["Ag", "8d", 0.0865, 0.0561, -0.0111], ["Ag", "8d", 0.1544, 0.0408, 0.5371], ["Nb", "8d", 0.1376, 0.6961, 0.9763], ["P", "8d", 0.1124, 0.6068, 0.3182], ["P", "8d", 0.1637, 0.6077, 0.637], ["S", "4c", 0.0281, 0.25, 0.0492], ["S", "4c", 0.1967, 0.25, 0.5075], ["S", "4c", 0.2924, 0.25, 0.7477], ["S", "4c", 0.4341, 0.25, 0.208], ["S", "8d", 0.0125, 0.6644, 0.2593], ["S", "8d", 0.0278, 0.622, 0.7909], ["S", "8d", 0.0385, 0.5383, 0.2903], ["S", "8d", 0.2449, 0.5411, 0.6816], ["S", "8d", 0.2375, 0.166, 0.1899], ["S", "8d", 0.2472, 0.6216, 0.1591]], "relaxed_in": "r²SCAN-L", "starting_structure": "a measured one from the Crystallography Open Database", "before_relaxation": {"space_group": "Pnma", "cell": {"a": 12.219, "b": 26.372, "c": 6.752}, "sites": [["Ag", "8d", 0.0848, 0.0546, 0.0133], ["Ag", "8d", 0.1493, 0.0437, 0.5078], ["Nb", "8d", 0.1325, 0.6956, 0.9667], ["P", "8d", 0.1068, 0.6064, 0.3074], ["P", "8d", 0.1576, 0.6071, 0.6257], ["S", "4c", 0.0351, 0.25, 0.0604], ["S", "4c", 0.2002, 0.25, 0.4996], ["S", "4c", 0.2977, 0.25, 0.7404], ["S", "4c", 0.4388, 0.25, 0.1957], ["S", "8d", 0.005, 0.6645, 0.251], ["S", "8d", 0.0188, 0.6228, 0.7765], ["S", "8d", 0.0309, 0.5375, 0.2804], ["S", "8d", 0.2346, 0.5393, 0.6737], ["S", "8d", 0.2417, 0.1659, 0.1764], ["S", "8d", 0.2434, 0.6213, 0.1479]]}}, "measured": ["The calculation began from the structure of COD 1509676 (Wu and Bensch, Journal of Solid State Chemistry, 2008, doi:10.1016/j.jssc.2008.11.017)."], "notes_on_the_results": {"notes": ["Relaxed Ag₂Nb(S₂)(P₂S₆): space group Pnma, 104 atoms in the primitive cell, 21.69 Å³ per atom, 3.69 g/cm³", "Neighbours: Ag1 has 4 S (2 at 2.50, 1 at 2.71 and 1 at 3.31 Å) and 1 Ag at 3.22 Å [AgS₄, with angles of 73 to 153°; 2 more S at 3.52 to 3.57 Å]. Ag2 has 5 S (4 at 2.62 to 2.73 and 1 at 3.06 Å) and 1 Ag at 3.22 Å. Nb has 8 S at 2.49 to 2.71 Å and 1 Nb at 2.88 Å. P1 and P2 have 3 S at 2.01 to 2.07 Å and 1 P at 2.26 Å. S1, S2, S3 and S4 have 1 S at 2.02 Å and 2 Nb at 2.49 to 2.52 Å. S5 and S9 have 1 P at 2.01 to 2.02 Å and 1 Nb at 2.62 Å (P–S–Nb 91 to 92°). S6 and S10 have 1 P at 2.02 to 2.03 Å, 1 Ag at 2.62 to 2.71 Å and 1 Nb at 2.71 Å. S7 has 1 P at 2.06 Å and 4 Ag (2 at 2.50 to 2.67 and 2 at 3.06 to 3.31 Å). S8 has 1 P at 2.07 Å and 3 Ag (1 at 2.50, 1 at 2.65 and 1 at 2.73 Å). The shortest Ag–P distance is 3.51 Å.", "DFT ends in this structure both from the starting structure and from a learned potential's guess.", "Formation energy: −0.462 eV per atom, from fcc Ag (space group Fm-3m), bcc Nb (space group Im-3m), black P (space group Cmce; measured enthalpies usually start from red P or else from white P, which lies higher) and orthorhombic S₈ (space group Fddd).", "Magnetism: no moments survive from a start with parallel spins.", "Band gap (r²SCAN-L): 1.75 eV, indirect, from Γ to a point near k = (0, 0, 0.17). At their nearest, the two edges' k-points lie 0.15 Å⁻¹ apart. The least direct gap is 1.77 eV, at Γ. Here k is in the reciprocal axes of the conventional cell."]}, "run_times": {"this_calculation": ["The learned potential PET-MAD, first guess at the structure, which DFT may not use (104 atoms): 31 s on 4 vCPUs (AMD EPYC).", "VASP, r²SCAN-L single point, 2 runs (104 atoms, 4 k-points, spin-polarised, light settings): 71 to 85 min each on 16 vCPUs (AMD EPYC).", "VASP, r²SCAN-L single point (104 atoms, 12 k-points): 1.7 h on 32 vCPUs (AMD EPYC).", "The learned potential PET-OMat, finite-difference Hessian to precondition DFT's relaxation, 2 runs (104 atoms): 32 to 43 s each on 4 vCPUs (AMD EPYC).", "VASP, r²SCAN-L relaxation, 2 runs (104 atoms, 4 k-points): 6.9 h (7 steps) and 7.8 h (10 steps) on 32 vCPUs (AMD EPYC).", "VASP, r²SCAN-L single point with band energies (104 atoms, 6 k-points, bands at 48 k-points): 3.7 h on 32 vCPUs (AMD EPYC).", "Together these used 686 vCPU-hours."]}}